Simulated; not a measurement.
{"formula": "NbCu3Zn2", "space_group": "P4/mmm", "property": "relaxed structure and formation energy", "method": {"name": "r²SCAN", "program": "dft", "known_error": "On alloys and other crystals with few anions or none in our tests, it missed measured formation enthalpies by 0.05 eV per atom and volumes by 1.5% on average. Its competing phases and elements may have used any of our builds. Put on one zero, their energies agreed within 0.13 meV per atom in nine of ten, but about one magnetic run in fifty ended in another state."}, "notes": ["A learned potential took the relaxation's first steps, and DFT finished it. No distortion of lower symmetry was looked for, except any that an order of spins or orbitals brings, so the crystal may be unstable against one.", "The hull is built from a list of measured and predicted phases of these elements, in the same method. Most of those were relaxed by a learned potential and then loosely by DFT, which in a few left the potential's cell as it was.", "In our tests the cohesive energies of 22 transition metals missed by 0.4 eV per atom on average, and a compound carries its elements' errors in proportion.", "The states at the Fermi level are averaged over about 0.1 eV.", "A label such as Cu1 counts that element's sites, in the structure's order.", "The formation energy is relative to bcc Nb, fcc Cu and hcp Zn.", "Our list of phases has no other structure of this formula, so none was compared."], "structure": {"cell": {"a": 2.811, "c": 10.055}, "sites": [["Nb", "1a", 0, 0, 0], ["Cu", "1d", 0.5, 0.5, 0.5], ["Cu", "2h", 0.5, 0.5, 0.1888], ["Zn", "2g", 0, 0, 0.3421]], "relaxed_in": "r²SCAN", "before_relaxation": {"source": "a calculated one from the Alexandria database", "space_group": "P4/mmm", "cell": {"a": 2.852, "c": 10.156}, "sites": [["Nb", "1a", 0, 0, 0], ["Cu", "1d", 0.5, 0.5, 0.5], ["Cu", "2h", 0.5, 0.5, 0.187], ["Zn", "2g", 0, 0, 0.3417]]}}, "values": {"formation_energy_eV_per_atom": -0.058, "energy_above_hull_meV_per_atom": 58, "cohesive_energy_eV_per_atom": 3.57, "band_gap_eV": 0.0, "states_at_fermi_level_per_eV_per_atom": 0.41, "unenhanced_sommerfeld_coefficient_mJ_per_K2_per_mol_of_atoms": 0.97, "density_g_per_cm3": 8.66, "volume_Å3_per_atom": 13.24, "magnetic_order": "none", "dimensions_of_bonding": 3, "is_polar": false, "nearest_neighbours_Å": {"Cu–Zn": 2.52, "Nb–Cu": 2.75}, "neighbours": {"Nb": "8 Cu at 2.75 Å and 4 Nb at 2.81 Å [cuboctahedron]", "Cu1": "8 Zn at 2.54 Å and 4 Cu at 2.81 Å", "Cu2": "4 Zn at 2.52 Å, 4 Nb at 2.75 Å and 4 Cu at 2.81 Å", "Zn": "8 Cu (4 at 2.52 and 4 at 2.54 Å) and 4 Zn at 2.81 Å"}, "shortest_distances_of_other_pairs_Å": {"Nb–Zn": 3.44}, "lowest_mixture_of_other_formulas": [{"formula": "NbZn2", "space_group": "P6_3/mmc", "share_of_atoms": 0.5, "formation_energy_eV_per_atom": -0.232, "structure_is_from": "the Materials Project"}, {"formula": "Cu", "share_of_atoms": 0.5}], "energy_above_that_mixture_meV_per_atom": 58}, "notes_on_the_results": {"notes": ["No lower state came from starting with parallel or opposed spins."]}, "run_times": {"relaxation_and_ground_state": ["The learned potential PET-MAD, first guess at the structure, which DFT may not use (6 atoms): 15 s on 4 vCPUs (AMD EPYC).", "r²SCAN single point, 11 runs: from 5 s (6 atoms, 400 k-points, light settings) to 24 s (12 atoms, 200 k-points, spin-polarised, light settings) on 4 vCPUs (AMD EPYC), summing to 2.1 min.", "r²SCAN relaxation (6 atoms, 486 k-points, 6 steps): 10 s on 4 vCPUs (AMD EPYC).", "r²SCAN single point with band energies (6 atoms, 588 k-points, bands at 255 k-points): 13 s on 4 vCPUs (AMD EPYC).", "Together these used 11 vCPU-minutes."]}}